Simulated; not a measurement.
{"formula": "Mg4Se3S", "space_group": "R3m", "property": "refractive index and optical absorption", "method": {"name": "r²SCAN+rVV10 by independent particles, moved to HSE06's gap, without excitons, local fields, phonons or spin–orbit coupling", "program": "dft", "known_error": "In our tests on 54 crystals with direct gaps over 1.2 eV, it missed the refractive index measured below the gap by 3% on average, while Abbe numbers were about a quarter too high, and absorption near the edge was often only half the measured."}, "notes": ["The onsets share the error of HSE06's gap. In our tests on 150 semiconductors to which it gave 1 to 4 eV, HSE06 missed the measured gap by 0.3 eV on average, and was up to about 1 eV too narrow in ionic ones.", "The remaining notes are on the crystal's structure and ground state.", "The gap in r²SCAN+rVV10 is typically 20 to 30% too narrow, by our tests."], "caution": "Some of these results are doubtful; see the notes after them.", "structure": {"cell": {"a": 4.14, "c": 40.621}, "sites": [["Mg", "3a", 0, 0, 0], ["Mg", "3a", 0, 0, 0.2483], ["Mg", "3a", 0, 0, 0.4965], ["Mg", "3a", 0, 0, 0.7447], ["Se", "3a", 0, 0, 0.1851], ["Se", "3a", 0, 0, 0.4334], ["Se", "3a", 0, 0, 0.9368], ["S", "3a", 0, 0, 0.6845]], "relaxed_in": "r²SCAN+rVV10", "starting_structure": "a calculated one from the Materials Project"}, "values": {"refractive_index_at_long_wavelengths": 2.06, "electronic_permittivity": 4.26, "refractive_index_at_589_nm": 2.14, "birefringence_at_long_wavelengths": 0.002, "birefringence_at_589_nm": 0.002, "abbe_number": 20, "onset_of_direct_absorption_at_1_per_μm_eV": 3.74, "onset_above_band_gap_eV": 0.05, "onset_of_direct_absorption_at_10_per_μm_eV": 4.91, "direct_absorption_at_589_nm_per_μm": 0, "efficiency_of_an_ideal_solar_cell_0.5_μm_thick_by_direct_absorption_percent": 0.4}, "ground_state": {"method": "r²SCAN+rVV10", "program": "dft", "energy_above_hull_meV_per_atom": 39, "magnetic_order": "none"}, "notes_on_the_results": {"notes": ["Every transition is moved up by 0.37 eV, which makes the least direct gap 3.69 eV, as in HSE06. That is also its band gap.", "The transition across r²SCAN+rVV10's least direct gap, at Γ, is allowed: its Kane energy 2|p|²/m is 5.88 eV, as a mean over polarisations (8.8 across c and 0.00 along c). That is summed over the 2 transitions within about 0.03 eV of the lowest.", "Some polarisation reaches 1 per μm at 3.72 eV, and at 3.87 eV all of them do, a spread of 0.15 eV. By axis, it is first reached at 3.72 eV across c and 3.87 eV along c.", "Up to 11 eV, the mean ε₂, smoothed, has peaks of 10 at 6.4 eV and 8.2 at 7.9 eV.", "Spin–orbit coupling, which is left out, narrows the least direct gap by 0.14 eV, and may move the onsets by as much.", "The remaining notes are on the crystal's structure and ground state.", "Another structure of this formula, one from Alexandria in space group Pmn2_1, lies 11 meV per atom below the crystal."]}, "run_times": {"this_property": ["HSE06 single point with band energies (8 atoms, 25 k-points, bands at 3 k-points): 28 s on 16 vCPUs (AMD EPYC).", "r²SCAN+rVV10 single point with independent-particle optics, 2 runs (8 atoms, 100 k-points): 26 s (1 k-point for the optics, 17 empty bands) and 2.6 min (38 empty bands) on 4 vCPUs (AMD EPYC).", "Together these used 20 vCPU-minutes."]}}